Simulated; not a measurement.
{"material": "amorphous Hf₅₁Sr₃₃La₁₆ oxide", "family": "amorphous high-κ oxides", "design": {"base": "Hf", "second": "Sr", "second_percent": 33, "third": "La", "third_percent": 16, "fourth": null, "fourth_percent": 0, "nitrogen": 0}, "nominal_atomic_percent": {"Hf": 19.69, "La": 6.18, "O": 61.39, "Sr": 12.74}, "method": "One cell of this glass, which learned potentials quenched from the melt and DFT then relaxed. One cell's values scatter about the glass's. Springs kept the hot anions from pairing. So fast a quench leaves more disorder than a real glass has, and the composition may really crystallise or unmix. VASP then calculated the cells in r²SCAN+rVV10 at one k-point, without spin. A cell counts as relaxed if no force is over 0.15 eV/Å. A learned potential proposes how the ions follow a strain or a field, and directions in which it slides are pinned. That can leave one cell's modulus a fifth too high. The moduli are Voigt's averages, an upper bound. Neighbours are counted within 1.32 times the cation's usual distance to its three nearest anions, and their means are over the cations. The mean bond length averages each kind of bond's median. The formation energy is from the elements' crystals and molecules, whose runs had their own cutoff and k-meshes, with no correction. The electrons' responses are plain r²SCAN's. The spectrum is of independent electrons on a finer mesh, with the empty bands raised by HSE06's shift. Tauc's line is fitted where α is 30,000 to 200,000 per cm, and no gap is given where it ends well below the cells' lowest transitions. The index is at 633 nm, from ε∞ in a finite field, with that spectrum's dispersion.", "check_against_measurements": {"summary": "Against measurements on dense films and bulk glasses of oxides and oxynitrides, this method's mean error, and its root-mean-square error in a change, were: density 1% low and 5% (45 cases); Young's modulus 18% low and 21% (29 cases); index 1% high and 3% (34 cases); dielectric constant κ 3% low and 37% (76 cases); Tauc gap 13% low and 23% (31 cases, and 1 with no value). Over amorphous materials of all sorts, they were 1% high and 2% for 50 bond lengths, and 1% high and 13% for 53 coordination numbers. No formation energy or thermal conductivity was compared.", "properties": {"density": {"bar": "met", "least_change_taken_as_resolved": "12%"}, "Young's modulus": {"bar": "missed, with an error in a change of 21% (23% among films), against a bar of 11% and 64% for predicting no change", "least_change_taken_as_resolved": "26%"}, "refractive index": {"bar": "missed, with an error in a change of 4.1% among films, against a bar of 3.5% and 19% for predicting no change", "least_change_taken_as_resolved": "7%"}, "dielectric constant κ": {"bar": "missed, with an error in a change of 37% (45% among films), against a bar of 15% and 90% for predicting no change", "least_change_taken_as_resolved": "57%"}, "Tauc gap": {"bar": "missed, with an error in a change of 23%, against a bar of 9% and 39% for predicting no change", "least_change_taken_as_resolved": "26%"}, "mean bond length": {"bar": "missed, with an error in a change of 2.7% among films, against a bar of 2% and 22% for predicting no change", "least_change_taken_as_resolved": "4%"}, "mean coordination number": {"bar": "missed, with an error in a change of 13% (15% among films), against a bar of 10% and 69% for predicting no change", "least_change_taken_as_resolved": "17%"}}}, "atoms_in_the_cell": {"Hf": 20, "La": 6, "O": 62, "Sr": 13}, "density_g_per_cm3": 7.023, "mean_coordination": 6.282, "mean_bond_length_angstrom": 2.33, "formation_energy_ev_per_atom": -3.585, "static_dielectric_constant": 17.728, "refractive_index": 1.95, "tauc_gap_ev": 5.356, "electronic_dielectric_constant": 3.695, "hse06_gap_between_levels_at_gamma_ev": 5.183, "failures": ["It gave no elastic constants. They came out unstable, which this method's noise can cause."], "structure_from_the_learned_potential": {"cubic_cell_side_angstrom": 11.599, "positions_angstrom": {"Hf": [[10.195, 2.063, 2.045], [5.207, 10.838, 3.545], [7.328, 2.228, 3.27], [5.381, 4.798, 5.737], [0.383, 0.751, 7.396], [8.139, 8.425, 8.909], [9.37, 4.541, 0.247], [6.189, 2.717, 8.154], [2.566, 5.771, 11.354], [10.182, 0.278, 4.827], [10.706, 7.286, 11.151], [7.515, 2.107, 0.127], [1.26, 3.528, 2.289], [7.564, 7.263, 0.893], [2.258, 5.626, 5.326], [11.349, 9.911, 9.346], [8.175, 5.951, 6.888], [3.012, 11.217, 9.162], [1.364, 7.449, 2.625], [11.554, 5.761, 8.514]], "La": [[3.812, 2.314, 11.565], [10.268, 9.625, 2.029], [4.699, 7.794, 8.155], [5.352, 4.788, 2.213], [5.932, 5.301, 10.141], [6.306, 10.155, 11.39]], "O": [[5.866, 9.464, 4.759], [2.49, 1.462, 10.006], [3.167, 6.883, 1.596], [1.224, 5.379, 3.347], [1.407, 9.372, 2.064], [11.001, 4.101, 1.282], [6.592, 6.713, 2.591], [10.666, 0.137, 2.814], [7.01, 6.671, 8.564], [10.919, 9.274, 11.352], [2.435, 0.616, 7.357], [1.874, 3.746, 5.648], [9.343, 10.097, 4.85], [11.045, 7.792, 3.317], [3.672, 6.895, 10.07], [4.353, 4.724, 0.134], [9.541, 2.474, 11.419], [4.073, 5.313, 4.207], [3.783, 5.798, 6.767], [7.002, 4.26, 7.109], [6.476, 9.411, 8.757], [4.311, 10.994, 10.651], [6.412, 6.518, 5.766], [8.704, 7.744, 10.704], [6.198, 0.82, 4.121], [6.921, 1.013, 7.713], [0.332, 2.689, 7.921], [7.378, 5.189, 0.306], [7.361, 3.182, 9.893], [5.99, 2.523, 1.419], [4.756, 3.049, 6.679], [4.93, 9.998, 1.79], [0.886, 6.864, 0.479], [7.234, 0.503, 10.75], [11.314, 2.929, 3.553], [11.211, 7.651, 9.129], [8.583, 3.588, 2.086], [9.314, 10.073, 8.952], [6.305, 3.755, 4.152], [9.861, 5.093, 7.675], [0.288, 10.066, 7.388], [10.443, 5.339, 10.344], [2.003, 3.897, 0.411], [9.59, 6.48, 1.133], [1.512, 5.073, 9.583], [9.196, 6.092, 5.186], [9.024, 1.858, 4.239], [3.688, 9.735, 7.842], [2.247, 7.685, 4.486], [0.729, 6.16, 6.668], [4.726, 3.152, 9.495], [11.364, 0.331, 9.304], [8.053, 9.011, 1.769], [1.718, 10.009, 9.977], [6.061, 7.774, 11.342], [10.022, 0.967, 6.724], [0.574, 0.309, 5.242], [8.269, 1.054, 1.756], [8.657, 8.019, 7.002], [3.434, 11.202, 4.196], [0.463, 1.759, 1.256], [2.838, 2.385, 2.674]], "Sr": [[7.838, 8.01, 4.298], [10.833, 8.165, 5.904], [1.526, 0.144, 2.726], [3.353, 1.908, 5.063], [3.055, 9.042, 0.208], [0.353, 2.621, 10.534], [7.237, 10.647, 6.543], [2.281, 10.007, 5.92], [10.233, 5.412, 3.227], [4.553, 7.689, 3.564], [2.703, 3.395, 8.069], [10.876, 3.549, 5.945], [8.98, 0.95, 9.04]]}}, "structure_relaxed_by_dft": {"cubic_cell_side_angstrom": 11.561, "positions_angstrom": {"Hf": [[10.189, 2.064, 2.054], [5.201, 10.796, 3.534], [7.322, 2.221, 3.261], [5.352, 4.769, 5.703], [0.387, 0.76, 7.37], [8.108, 8.414, 8.883], [9.342, 4.518, 0.28], [6.15, 2.647, 8.073], [2.549, 5.777, 11.321], [10.167, 0.272, 4.804], [10.666, 7.267, 11.105], [7.52, 2.033, 0.11], [1.274, 3.516, 2.296], [7.515, 7.207, 0.873], [2.233, 5.606, 5.309], [11.33, 9.889, 9.326], [8.106, 5.954, 6.862], [3.013, 11.259, 9.155], [1.34, 7.43, 2.623], [11.502, 5.718, 8.497]], "La": [[3.772, 2.274, 11.553], [10.184, 9.611, 2.015], [4.655, 7.786, 8.164], [5.282, 4.74, 2.192], [5.945, 5.196, 10.058], [6.252, 10.102, 11.347]], "O": [[5.839, 9.405, 4.738], [2.429, 1.527, 9.95], [3.155, 6.843, 1.605], [1.209, 5.376, 3.345], [1.406, 9.342, 2.057], [10.996, 4.088, 1.287], [6.544, 6.655, 2.568], [10.67, 0.141, 2.808], [6.964, 6.674, 8.531], [10.877, 9.256, 11.315], [2.442, 0.661, 7.332], [1.845, 3.718, 5.605], [9.318, 10.057, 4.795], [10.98, 7.782, 3.294], [3.585, 6.963, 10.045], [4.34, 4.734, 0.066], [9.523, 2.464, 11.398], [4.036, 5.278, 4.185], [3.766, 5.75, 6.756], [6.937, 4.266, 7.136], [6.45, 9.411, 8.776], [4.279, 11.156, 10.694], [6.386, 6.488, 5.71], [8.675, 7.725, 10.671], [6.222, 0.791, 4.115], [6.908, 0.944, 7.669], [0.303, 2.713, 7.9], [7.352, 5.149, 0.281], [7.338, 3.066, 9.829], [5.986, 2.468, 1.394], [4.736, 3.001, 6.614], [4.869, 9.955, 1.789], [0.865, 6.859, 0.503], [7.373, 0.38, 10.748], [11.29, 2.93, 3.562], [11.2, 7.623, 9.097], [8.58, 3.593, 2.103], [9.307, 10.037, 8.892], [6.277, 3.732, 4.133], [9.78, 5.107, 7.674], [0.307, 10.043, 7.367], [10.41, 5.312, 10.321], [2.001, 3.916, 0.442], [9.544, 6.465, 1.129], [1.513, 5.05, 9.566], [9.168, 6.055, 5.176], [9.015, 1.857, 4.236], [3.716, 9.774, 7.863], [2.228, 7.661, 4.494], [0.702, 6.119, 6.645], [4.722, 3.09, 9.429], [11.34, 0.346, 9.28], [7.972, 8.983, 1.728], [1.737, 10.015, 9.954], [6.03, 7.739, 11.271], [10.0, 0.987, 6.691], [0.596, 0.297, 5.229], [8.285, 1.046, 1.772], [8.602, 8.017, 6.959], [3.436, 11.155, 4.2], [0.503, 1.765, 1.262], [2.904, 2.397, 2.618]], "Sr": [[7.816, 7.958, 4.253], [10.802, 8.13, 5.897], [1.555, 0.12, 2.703], [3.322, 1.892, 5.038], [3.029, 9.022, 0.213], [0.341, 2.666, 10.506], [7.23, 10.557, 6.503], [2.304, 9.969, 5.934], [10.213, 5.398, 3.228], [4.528, 7.656, 3.547], [2.688, 3.39, 8.033], [10.771, 3.542, 5.934], [8.969, 0.955, 8.979]]}}, "run_times": ["melt and quench on the learned potential PET-MAD-S 1.6 (with VASP's single points, to correct its pressure), 6 runs (96 to 101 atoms): 7,410 to 14,686 s each on 4 vCPUs (AMD EPYC).", "r²SCAN+rVV10 relaxation in VASP, 6 runs (96 to 101 atoms): 709 to 7,713 s each on 16 vCPUs (AMD EPYC).", "r²SCAN response to a field in VASP, 4 runs (96 to 101 atoms): 2,326 to 5,450 s each on 16 vCPUs (AMD EPYC).", "r²SCAN+rVV10 force constants in VASP, 4 runs (96 to 101 atoms): 725 to 1,632 s each on 16 vCPUs (AMD EPYC).", "r²SCAN+rVV10 elastic constants in VASP, 5 runs (96 to 101 atoms): 1,540 to 2,509 s each on 16 vCPUs (AMD EPYC, Intel Xeon).", "HSE06 levels in VASP, 4 runs (96 to 101 atoms): 330 to 546 s each on 16 vCPUs (AMD EPYC, Intel Xeon).", "r²SCAN optical spectrum in VASP, 4 runs (96 to 101 atoms): 794 to 1,501 s each on 16 vCPUs (AMD EPYC, Intel Xeon).", "r²SCAN+rVV10 elastic constants in VASP, with no result: 2,000 s on 16 vCPUs (AMD EPYC)."]}